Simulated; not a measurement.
{"formula": "K8As2Se", "space_group": "Immm", "property": "Bader charges", "method": {"name": "r²SCAN+rVV10, with Bader's analysis of the density", "program": "our DFT code", "known_error": "In our tests on over 100 crystals, our DFT code's and VASP's mean charges of an element differed by 0.01 e in the median, and by about 0.3 e at most, in perchlorates, where our DFT code's match a calculation with all the electrons."}, "notes": ["A Bader charge is not an oxidation state: in a salt it's usually smaller, and in an alloy it also counts how the atoms share the space.", "Our own script averages the atoms' charges, and gives any maximum of the density on a bond between two like atoms of a non-metal or metalloid to those atoms."], "caution": "The crystal's structure or ground state is in some doubt; see the notes after the results.", "structure": {"cell": {"a": 5.573, "b": 7.868, "c": 16.837}, "sites": [["K", "4g", 0, 0.2762, 0], ["K", "4i", 0, 0, 0.1856], ["K", "8l", 0, 0.236, 0.3493], ["As", "4j", 0.5, 0, 0.321], ["Se", "2b", 0, 0.5, 0.5]], "relaxed_in": "r²SCAN+rVV10", "starting_structure": "a calculated one from the Alexandria database"}, "values": {"mean_charges_e": {"K": 0.71, "As": -2.07, "Se": -1.58}, "mean_basin_volumes_Å3": {"K": 24.2, "As": 59.1, "Se": 55.8}}, "ground_state": {"method": "r²SCAN+rVV10", "program": "our DFT code", "energy_above_hull_meV_per_atom": 14, "magnetic_order": "none"}, "notes_on_the_results": {"notes": ["The remaining notes are on the crystal's structure and ground state.", "At its size, the gap in r²SCAN+rVV10 is typically 20 to 40% too narrow, by our tests, and can be under half the real one."]}, "run_times": {"this_property": ["Our DFT code, r²SCAN+rVV10 single point with Bader charges (11 atoms, 120 k-points): 65 s on 4 vCPUs (Intel Xeon)."]}}